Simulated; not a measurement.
{"formula": "C11H11ClN2O2S", "space_group": "P-1", "property": "effective masses", "method": {"name": "r²SCAN+rVV10 without spin–orbit coupling or phonons, as the bare bands' conductivity masses, averaged over each edge's carriers at 300 K", "program": "The DFT code and BoltzTraP2 26.3.1"}, "notes": ["A carrier's mass is the harmonic mean over directions.", "The distance to the next band is the least at one k-point, among the states within 0.1 eV of the edge.", "Coordinates of k are in the reciprocal axes of the conventional cell.", "The remaining notes are on the crystal's structure and ground state.", "In a crystal of molecules, the gap in r²SCAN+rVV10 was typically 35 to 45% narrower than by G₀W₀ in our tests."], "values": {"electron_mass_mₑ": 8.2, "electron_masses_by_direction_mₑ": {"at 6° from [110]": 4.7, "at 10° from the normal to the ab plane": 9.1, "at 13° from [1−10]": 22}, "electron_density_of_states_mass_mₑ": 9.4, "effective_density_of_conduction_states_at_300_K_per_cm3": 7.3e+20, "conduction_bottom_at": "near k = (0.38, −0.13, 0.12)", "distance_to_the_next_conduction_band_eV": 0.02, "hole_mass_mₑ": 4.1, "hole_masses_by_direction_mₑ": {"at 2° from [110]": 1.5, "at 10° from [011]": 30, "at 29° from [1−11]": 45}, "hole_density_of_states_mass_mₑ": 7.4, "effective_density_of_valence_states_at_300_K_per_cm3": 5e+20, "valence_top_at": "zone-boundary point k = (0, 0, 0.5)", "distance_to_the_next_valence_band_eV": 0.05}, "structure": {"cell": {"a": 7.053, "b": 8.519, "c": 10.881, "alpha": 105.69, "beta": 111.46, "gamma": 96.72}, "sites": [["C", "2i", 0.0244, 0.2226, 0.2431], ["C", "2i", 0.0428, 0.0715, 0.7854], ["C", "2i", 0.0617, 0.0627, 0.1969], ["C", "2i", 0.0485, 0.4944, 0.2241], ["C", "2i", 0.1068, 0.755, 0.6886], ["C", "2i", 0.1778, 0.052, 0.7168], ["C", "2i", 0.2029, 0.8907, 0.6664], ["C", "2i", 0.2561, 0.8989, 0.102], ["C", "2i", 0.2822, 0.2028, 0.7045], ["C", "2i", 0.2961, 0.2179, 0.5865], ["C", "2i", 0.4473, 0.4739, 0.7925], ["H", "2i", 0.0218, 0.1963, 0.8239], ["H", "2i", 0.1192, 0.5369, 0.8427], ["H", "2i", 0.0792, 0.5657, 0.3322], ["H", "2i", 0.1349, 0.6328, 0.6507], ["H", "2i", 0.1362, 0.5695, 0.1869], ["H", "2i", 0.1193, 0.798, 0.0255], ["H", "2i", 0.2383, 0.1239, 0.4839], ["H", "2i", 0.3307, 0.8683, 0.1972], ["H", "2i", 0.368, 0.917, 0.0569], ["H", "2i", 0.3721, 0.2889, 0.1355], ["H", "2i", 0.425, 0.3553, 0.0109], ["O", "2i", 0.1241, 0.3454, 0.2153], ["O", "2i", 0.1976, 0.0544, 0.1353], ["N", "2i", 0.3675, 0.3477, 0.8208], ["N", "2i", 0.4641, 0.3687, 0.1147], ["S", "2i", 0.4169, 0.4215, 0.6181], ["Cl", "2i", 0.3567, 0.8487, 0.5731]], "relaxed_in": "r²SCAN+rVV10", "starting_structure": "a measured one from the Crystallography Open Database"}, "ground_state": {"method": "r²SCAN+rVV10", "program": "dft", "energy_above_hull_meV_per_atom": 290, "magnetic_order": "none"}, "notes_on_the_results": {"notes": ["The remaining notes are on the crystal's structure and ground state.", "Its volume ends 7% smaller than in the measured structure from which it began. The calculation leaves out thermal and zero-point expansion."], "on_the_method": {"known_error": "We have no test on crystals of molecules or on bands as narrow as its electrons' and holes', whose masses depend strongly on the functional, and whose real carriers often hop as small polarons."}}, "run_times": {"this_property": ["r²SCAN+rVV10 single point with band energies, 6 runs (56 atoms, 24 k-points): from 8 s (bands at 1 k-point) to 82 s (bands at 267 k-points) on 16 vCPUs (Intel Xeon), summing to 4.8 min.", "BoltzTraP2, band interpolation and Boltzmann transport (56 atoms, 6 bands, 591 irreducible k-points): 6 s on 4 vCPUs (AMD EPYC).", "Together these used 77 vCPU-minutes."]}}